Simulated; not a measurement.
{"formula": "Ca3ZrSi2O9", "space_group": "P2_1/c", "property": "doping limits", "method": {"name": "r²SCAN supercells of the charged native defects, at one k-point, corrected for their size, and set against HSE06's band edges", "program": "VASP 6.6.1, with our DFT code for the band edges and the permittivity, and pydefect 0.10.1 for the correction", "known_error": "Where two crystals' limits differed by 0.75 eV or more, the one with the lower value had reached the higher measured carrier density in 26 of 26 p-type pairs, mostly against three oxides, and 36 of 47 n-type ones, and in wide gaps the limits can be too hopeful by 0.7 eV or more."}, "notes": ["The limits are from vacancies of Ca, Zr, Si and O; the vacancy of a whole Si₂O₇ ion; interstitial Ca, Zr, Si and O; the antisites O on Ca, O on Zr, O on Si, Ca on O, Zr on O, Zr on Ca, Si on O, Si on Ca and Ca on Zr. Of the sites of O, only three were calculated. Net charges are in brackets, with any spin. With its electrons paired, each is taken at its usual charges, or, if it has none, at growing charges of both signs, up to one that is too great for it, and beyond 4 only as far as its ions' full charges lead. Unpaired electrons are tried where one of those states has a level for them. A listed state needn't be the defect's stable one anywhere in the gap, and at a high charge may include carriers that the host traps beside it. No molecular ion was calculated as an interstitial. The supercell has 120 atoms, and its images lie 12.6 Å apart. There, at one mean-value k-point, away from Γ, VASP relaxed 193 defect structures with PBEsol, and then, with r²SCAN, each defect's best at each charge that it held. A relaxation stops, often at its first step in the second functional, once it is predicted to gain under 4 meV more in the first or 8 meV in the second, and that gain is counted. One that runs out of steps may have up to 50 meV left. The size correction (after Kumagai and Oba) uses a static permittivity of 10.1 to 12.6 by axis.", "A limit is the Fermi level at which the first of these native defects costs nothing, and says nothing of whether a dopant dissolves or is shallow.", "Aligned by the mean electrostatic potential, HSE06's valence-band top lies 0.77 eV below r²SCAN's, and its conduction-band bottom 0.36 eV above r²SCAN's, whose gap is 5.21 eV with the supercell's settings. HSE06 can make a gap this wide too narrow, and both limits too hopeful. In our tests the limits were up to 0.7 eV too hopeful in main-group oxides and nitrides, and the gaps fell shortest in salts, while those of titanates and a tantalate were about right. The chemical potentials are bounded by the crystal's competing phases, calculated in our DFT code with r²SCAN at 0 K, and by O₂ at 1000 K and 1 bar, with free energies from CODATA and the NIST-JANAF tables. Any lower form of its own formula is ignored.", "The remaining notes are on the crystal's structure and ground state.", "The gap in r²SCAN is typically 20 to 30% too narrow, by our tests."], "structure": {"cell": {"a": 7.374, "b": 10.181, "c": 10.425, "beta": 91.09}, "sites": [["Ca", "4e", 0.1183, 0.1721, 0.0883], ["Ca", "4e", 0.3646, 0.0788, 0.3871], ["Ca", "4e", 0.3732, 0.6955, 0.4003], ["Zr", "4e", 0.1228, 0.5643, 0.1149], ["Si", "4e", 0.1674, 0.6234, 0.6833], ["Si", "4e", 0.4017, 0.1352, 0.809], ["O", "4e", 0.0856, 0.0047, 0.2532], ["O", "4e", 0.095, 0.111, 0.511], ["O", "4e", 0.1063, 0.7363, 0.2436], ["O", "4e", 0.1418, 0.6191, 0.5308], ["O", "4e", 0.3061, 0.5002, 0.2631], ["O", "4e", 0.3425, 0.6083, 0.0154], ["O", "4e", 0.3557, 0.235, 0.2246], ["O", "4e", 0.3792, 0.1679, 0.9585], ["O", "4e", 0.3834, 0.6063, 0.7265]], "relaxed_in": "r²SCAN", "starting_structure": "a measured one from the Crystallography Open Database"}, "values": {"host_band_gap_eV": 6.33, "p_type_limit_above_valence_band_eV": null, "n_type_limit_below_conduction_band_eV": null, "growth_for_these_limits": "the best for each doping"}, "ground_state": {"method": "r²SCAN", "program": "our DFT code", "energy_above_hull_meV_per_atom": 0, "magnetic_order": "none"}, "notes_on_the_results": {"notes": ["p-type limit: not settled, since a calculation gave no energy for interstitial Si (4+), which might pin first. The structures that did settle put it at 1.82 eV or more, counted from the valence-band top into the gap. With the Fermi level at that value, Zr on Ca (2+) costs nothing. This is with chemical potentials, counted from the elements at 0 K, of −5.69 eV for Ca, −9.03 eV for Zr, −7.51 eV for Si and −1.10 eV for O, in equilibrium with O₂ gas at 1000 K and 1 bar, solid Ca₂SiO₄ from the Materials Project and solid Ca₂Zr₇O₁₆ (structure by analogy).", "In that growth, with the Fermi level at the valence-band top, the formation energies, in the order in which the donors would pin it, are −3.65 eV for Zr on Ca (2+), −2.46 eV for the O vacancy (2+), −3.28 eV for interstitial Zr (4+), −1.50 eV for interstitial Ca (2+), −4.46 eV for Si on O (6+), −4.31 eV for the Si₂O₇ vacancy (6+), −1.38 eV for Si on Ca (2+), −4.01 eV for Si on O (7+, spin 1/2), −1.40 eV for Ca on O (4+), −1.62 eV for Si on O (5+, spin 1/2), −1.55 eV for the Si₂O₇ vacancy (5+, spin 1/2), −1.00 eV for Zr on O (6+), −0.22 eV for Zr on O (5+, spin 1/2), 0.45 eV for interstitial Zr (3+, spin 1/2), 0.97 eV for Ca on O (3+, spin 1/2), 1.44 eV for Zr on O (4+), 2.00 eV for Si on O (4+), 1.31 eV for Zr on Ca (+, spin 1/2), 1.38 eV for the O vacancy (+, spin 1/2), 4.60 eV for Si on O (3+, spin 1/2), 3.38 eV for O on Ca (2+, spin 1), 5.21 eV for Zr on O (3+, spin 1/2), 3.53 eV for Ca on O (2+), 5.67 eV for O on Si (2+), 3.57 eV for Si on Ca (+, spin 1/2), 7.70 eV for Si on O (2+), 4.07 eV for O on Ca (+, spin 1/2), 9.21 eV for Zr on O (2+, spin 1), 5.93 eV for O on Si (+, spin 1/2), 7.41 eV for O on Zr (+, spin 1/2), 8.77 eV for Ca on O (+, spin 1/2), 12.48 eV for Si on O (+, spin 1/2) and 13.96 eV for Zr on O (+, spin 1/2). Where a defect costs more at a greater charge, by these energies it never takes that charge with the Fermi level in the gap. For a lower form of Ca on O (4+) there is only a rough estimate from PBEsol, by which it would pin the Fermi level later. Zr on Ca (2+) has 7 O at 2.05 to 2.46 Å, where Ca had 7 O at 2.32 to 2.69 Å.", "n-type limit: not settled, since a calculation gave no energy for interstitial O (2−), which might pin first. The structures that did settle put it at 1.05 eV or more, counted from the conduction-band bottom into the gap. With the Fermi level at that value, the Ca vacancy (2−) and Ca on Zr (2−) cost nothing. This is with chemical potentials, counted from the elements at 0 K, of −2.31 eV for Ca, −1.88 eV for Zr, −0.08 eV for Si and −4.67 eV for O, in equilibrium with solid ZrO₂ from the Materials Project and solid ZrSi from the Materials Project.", "In that growth, with the Fermi level at the conduction-band bottom, the formation energies, in the order in which the acceptors would pin it, are −2.09 eV for the Ca vacancy (2−), −2.09 eV for Ca on Zr (2−), −1.77 eV for O on Ca (4−), −1.08 eV for the Zr vacancy (4−), −0.84 eV for the Si vacancy (4−), 0.89 eV for O on Si (6−), 0.83 eV for Si on O (2−), 3.10 eV for O on Si (5−, spin 1/2), 1.86 eV for the Zr vacancy (3−, spin 1/2), 2.02 eV for O on Ca (3−, spin 1/2), 2.20 eV for the Si vacancy (3−, spin 1/2), 3.84 eV for O on Zr (4−), 4.10 eV for O on Si (4−), 3.02 eV for O on Ca (2−), 6.60 eV for Zr on O (4−, spin 1), 6.14 eV for Zr on O (3−, spin 3/2), 6.26 eV for O on Zr (3−, spin 1/2), 6.58 eV for O on Si (3−, spin 1/2), 2.29 eV for Ca on Zr (−, spin 1/2), 5.51 eV for Ca on O (2−), 2.81 eV for Si on O (−, spin 1/2), 2.91 eV for the Ca vacancy (−, spin 1/2), 6.87 eV for Zr on O (2−), 9.87 eV for O on Si (2−), 10.27 eV for O on Zr (2−), 5.38 eV for Ca on O (−, spin 1/2), 7.25 eV for O on Ca (−, spin 1/2), 7.34 eV for Zr on O (−, spin 1/2), 13.14 eV for O on Si (−, spin 1/2) and 13.92 eV for O on Zr (−, spin 1/2). Where a defect costs more at a greater charge, by these energies it never takes that charge with the Fermi level in the gap. For O on Zr (6−) there is only a rough estimate from PBEsol, by which it would pin the Fermi level later. Around the Ca vacancy (2−), its 7 nearest O (at first 2.32 to 2.69 Å away) move by up to 0.4 Å outwards.", "O on Ca (4+), O on Ca (3+), O on Zr (2+), O on Si (4+), O on Si (3+) and Si on Ca (3+) are left out, since each doesn't hold that charge here, and takes electrons from the valence band or from distant atoms. Ca on O (4−), Ca on O (3−), Zr on O (5−), Si on O (4−) and Si on O (3−) are left out, since each doesn't hold that charge here, and gives electrons to the conduction band or to distant atoms. Whether a defect holds a charge was tested only in PBEsol or r²SCAN, so a state that is left out might be held with the Fermi level between r²SCAN's band edge and HSE06's. One of the runs for each of O on Si (2+) and O on Ca (4−) gave no usable energy, so a cheaper form may have been missed."]}, "run_times": {"this_property": ["Our DFT code, r²SCAN single point (60 atoms, 12 k-points): 11 s on 16 vCPUs (AMD EPYC).", "Our DFT code, HSE06 single point with band energies (60 atoms, 12 k-points, bands at 4 k-points): 5.7 min on 32 vCPUs (AMD EPYC).", "Our DFT code, r²SCAN single point with band energies (60 atoms, 36 k-points, bands at 4 k-points): 20 s on 16 vCPUs (AMD EPYC).", "Our DFT code, r²SCAN DFPT Γ-point phonons, permittivity and Born charges with their ground state (60 atoms, 12 k-points, further k-points of its own for the field's response): 5.7 min on 16 vCPUs (AMD EPYC).", "pydefect, finite-size charge corrections, 257 runs: 2 to 5 s each on 4 vCPUs, summing to 12 min.", "Its runs, timed or not, include those on the perfect crystal, and any on an element, but not those behind its hull of competing phases."]}}